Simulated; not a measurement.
{"formula": "LiInW2O8", "space_group": "C2/c", "property": "spin–orbit splittings at the band edges", "method": {"name": "r²SCAN with spin–orbit coupling", "program": "dft", "known_error": "In our tests on 11 semiconductors with no atom heavier than tellurium, r²SCAN's split-off energies were typically 5% under the measured ones (in Carrier and Wei, arXiv:cond-mat/0403409), while its gaps are usually too narrow, and its spin splittings have had only one test against measurement (Sakano et al., arXiv:1205.3005)."}, "notes": ["The bands, and so the gap, were made self-consistent with spin–orbit coupling, with no atom moved.", "The crystal has an inversion, which with time reversal keeps every level twofold, so no band's spins are split.", "Coordinates of k are in the reciprocal axes of the conventional cell.", "The remaining notes are on the crystal's structure and ground state.", "In a wide-gap oxide of Ti, V, Nb, Ta, Mo or W, the gap in r²SCAN is typically 0 to 15% below the measured edge of absorption, by our tests."], "structure": {"cell": {"a": 9.594, "b": 11.665, "c": 4.947, "beta": 90.96}, "sites": [["Li", "4e", 0, 0.1476, 0.25], ["In", "4e", 0, 0.6636, 0.25], ["W", "8f", 0.2421, 0.0899, 0.7474], ["O", "8f", 0.1288, 0.3175, 0.1038], ["O", "8f", 0.121, 0.1882, 0.5994], ["O", "8f", 0.1444, 0.4473, 0.5624], ["O", "8f", 0.1438, 0.0493, 0.0548]], "relaxed_in": "r²SCAN", "starting_structure": "a measured one from the Crystallography Open Database"}, "values": {"r²SCAN_gap_without_the_coupling_eV": 3.59, "r²SCAN_gap_with_the_coupling_eV": 3.57, "valence_top_at": "near k = (0.51, 0.01, −0.27)", "conduction_bottom_at": "near k = (0.08, 1, −0.15)", "valence_spin_splitting_meV": 0, "valence_spin_splitting_coefficient_α_eV_Å": 0, "conduction_spin_splitting_meV": 0, "conduction_spin_splitting_coefficient_α_eV_Å": 0}, "ground_state": {"method": "r²SCAN", "program": "dft", "energy_above_hull_meV_per_atom": 0, "magnetic_order": "none"}, "notes_on_the_results": {"notes": ["Without the coupling, neither edge is a threefold level that lies clear of the other bands, so no split-off energy is given."]}, "run_times": {"this_property": ["r²SCAN+SOC single point with band energies (24 atoms, 36 k-points, with a search for the band edges over many further k-points): 22 s on 16 vCPUs (AMD EPYC)."]}}